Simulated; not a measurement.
{"formula": "Mn3Sn", "space_group": "Fm-3m", "property": "magnetic ground state among collinear orders", "method": {"name": "r²SCAN", "program": "dft", "known_error": "On metals of V to Ni other than oxides and halides in our tests, it told rightly whether a magnet has a net moment or is an antiferromagnet in 82 of 96, made strong magnets' net moments 14% too large on average, and gave moments to 13 of 22 that have no magnetic order. Its competing phases and elements may have used any of our builds. Put on one zero, their energies agreed within 0.13 meV per atom in nine of ten, but about one magnetic run in fifty ended in another state."}, "notes": ["The moments are spins alone, and a site's is that within a sphere whose radius is about 0.4 of its atom's shortest bond.", "A label such as Mn1 counts that element's sites, in the structure's order.", "The values with spin–orbit coupling rest on a further run, with no atom moved and the spins started along c. All the others leave it out.", "Moments that are too large can reverse the polarisation's sign, as they do in iron.", "In our tests r²SCAN made most magnetic metals' net moments too large, a few by over half. A weak moment can be several times too large, and even a large one may not be real.", "r²SCAN's large moments on Mn made several metals' volumes over 5% too large in our tests."], "caution": "Some of these results are doubtful; see the notes after them.", "values": {"magnetic_order": "ferrimagnetic", "kind_of_order_is_decided_in_this_method": true, "net_moment_μB_per_formula_unit": 3.38, "magnetisation_T": 0.6, "site_moments_μB": {"Mn1": -3.98, "Mn2": 3.73, "Sn": -0.07}, "spin_polarisation_at_fermi_level_percent": -56, "with_spin_orbit": {"sizes_of_spin_moments_μB": {"Mn": {"from": 3.73, "to": 3.97}}, "net_spin_moment_μB_per_formula_unit": 3.38}, "without_it_on_the_same_k_points": {"sizes_of_spin_moments_μB": {"Mn": {"from": 3.73, "to": 3.98}}, "net_spin_moment_μB_per_formula_unit": 3.38}, "list_of_orders": [{"order": "the ground state's order (spins opposed in all of the Mn1–Mn2 pairs at 2.77 Å and none of the Mn2–Mn2 pairs at 3.20 Å)", "energy_meV_per_magnetic_atom": -155}, {"order": "spins opposed in half of the Mn1–Mn2 pairs at 2.77 Å and 1/3 of the Mn2–Mn2 pairs at 3.20 Å", "energy_meV_per_magnetic_atom": -123}, {"order": "spins opposed in half of the Mn1–Mn2 pairs at 2.77 Å and 2/3 of the Mn2–Mn2 pairs at 3.20 Å", "energy_meV_per_magnetic_atom": -67}, {"order": "parallel spins", "energy_meV_per_magnetic_atom": 0}]}, "structure": {"cell": {"a": 6.394}, "sites": [["Mn", "4a", 0, 0, 0], ["Mn", "8c", 0.25, 0.25, 0.25], ["Sn", "4b", 0.5, 0.5, 0.5]], "relaxed_in": "r²SCAN", "starting_structure": "a calculated one from the Alexandria database"}, "ground_state": {"method": "r²SCAN", "program": "dft", "energy_above_hull_meV_per_atom": 39}, "notes_on_the_results": {"notes": ["By their coarse meshes of k-points, the list's energies can be several meV off.", "The polarisation is averaged over about 0.1 eV, and is negative since it favours the minority spin.", "In a separate calculation of its elastic constants at 0 K, a strain lowered the structure's energy, so it came out mechanically unstable. These values are for it undistorted.", "The crystal lies 39 meV per atom above another structure of this formula, one built by analogy with a form of Ni₃Sn, in space group Pm-3m.", "Another structure of this formula, a measured one (COD 1522909) in space group P6_3/mmc, lies 22 meV per atom below the crystal.", "Spins are opposed in all of the Mn1–Mn2 pairs at 2.77 Å and in none of the Mn2–Mn2 pairs at 3.20 Å.", "This is the lowest state found from seven collinear starts. The list's distances and energies, per Mn, are from rougher runs with fewer k-points, on the structure relaxed from parallel spins. With the two compared states relaxed and with the full k-points, this state lies 154 meV per Mn below parallel spins. The list leaves out further states, from −38 up."]}}